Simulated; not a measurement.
{"formula": "Rb5Ti2F12", "space_group": "P1", "property": "electric field gradients and quadrupole couplings", "method": {"name": "r²SCAN+U (U = 1.4 eV on Ti)", "program": "dft", "known_error": "In our tests on 74 crystals, none a known magnet or with a U, 83 quadrupole couplings lay typically 10% from the measured ones, but small ones can be far off, and in four salts with nearly degenerate d orbitals Fe's Mössbauer splittings were mostly 1.6 to 3 times too large."}, "notes": ["The gradients are for atoms at rest. Vzz is the tensor's principal value of largest size. A coupling is the size of eQVzz/h, for the isotope's tabulated quadrupole moment Q (Stone, IAEA, INDC(NDS)-0833, 2021). A site's number counts its element's sites in the structure's order.", "The gradients are those of the magnetic state, whose order, uneven filling of the orbitals or slight distortion can give a site a gradient or an asymmetry that the structure's symmetry forbids. Where it makes a site's atoms differ, the largest is given. An NQR line leaves out the hyperfine field of that order, which would split it.", "The remaining notes are on the crystal's structure and ground state.", "In our tests on five chlorides and bromides, the gap in r²SCAN with a U was up to 1.5 eV too narrow. We have tested no fluoride, whose gap may be several eV too narrow.", "r²SCAN+U can choose the wrong magnetic order, or give one to a crystal that really has none.", "A U can give moments to a compound with one d electron that really has none, as it does the metal SrVO₃, and VO₂, whose ions really pair."], "caution": "Some of these results are doubtful; see the notes after them.", "values": {"sites": {"Rb1": {"Vzz_1e21_V_per_m2": 6.06, "asymmetry": 0.82, "isotope": "87Rb", "quadrupole_coupling_size_MHz": 19.6, "highest_NQR_line_MHz": 10.8}, "Rb2": {"Vzz_1e21_V_per_m2": 5.18, "asymmetry": 0.25, "isotope": "87Rb", "quadrupole_coupling_size_MHz": 16.7, "highest_NQR_line_MHz": 8.45}, "Rb3": {"Vzz_1e21_V_per_m2": -6.33, "asymmetry": 0.63, "isotope": "87Rb", "quadrupole_coupling_size_MHz": 20.4, "highest_NQR_line_MHz": 10.9}, "Rb4": {"Vzz_1e21_V_per_m2": -6.41, "asymmetry": 0.75, "isotope": "87Rb", "quadrupole_coupling_size_MHz": 20.7, "highest_NQR_line_MHz": 11.3}, "Rb5": {"Vzz_1e21_V_per_m2": -4.51, "asymmetry": 0.67, "isotope": "87Rb", "quadrupole_coupling_size_MHz": 14.6, "highest_NQR_line_MHz": 7.81}, "Ti1": {"Vzz_1e21_V_per_m2": 1.04, "asymmetry": 0.6, "Vzz_axis": "at 79° to its shortest bond (to F)", "isotope": "49Ti", "quadrupole_coupling_size_MHz": 6.18, "highest_NQR_line_MHz": 1.28}, "Ti2": {"Vzz_1e21_V_per_m2": 6.9, "asymmetry": 0.22, "Vzz_axis": "at 21° to its shortest bond (to F)", "isotope": "49Ti", "quadrupole_coupling_size_MHz": 41.2, "highest_NQR_line_MHz": 8.79}, "F1": {"Vzz_1e21_V_per_m2": 5.24, "asymmetry": 0.42}, "F2": {"Vzz_1e21_V_per_m2": 5.04, "asymmetry": 0.17}, "F3": {"Vzz_1e21_V_per_m2": 5.04, "asymmetry": 0.38}, "F4": {"Vzz_1e21_V_per_m2": 5.22, "asymmetry": 0.18}, "F5": {"Vzz_1e21_V_per_m2": 4.81, "asymmetry": 0.4}, "F6": {"Vzz_1e21_V_per_m2": 4.68, "asymmetry": 0.19}, "F7": {"Vzz_1e21_V_per_m2": 3.66, "asymmetry": 0.67}, "F8": {"Vzz_1e21_V_per_m2": 3.19, "asymmetry": 0.52}, "F9": {"Vzz_1e21_V_per_m2": 3.08, "asymmetry": 0.2}, "F10": {"Vzz_1e21_V_per_m2": 4.32, "asymmetry": 0.52}, "F11": {"Vzz_1e21_V_per_m2": 4.99, "asymmetry": 0.19}, "F12": {"Vzz_1e21_V_per_m2": 4.07, "asymmetry": 0.48}}}, "structure": {"cell": {"a": 6.247, "b": 7.352, "c": 8.674, "alpha": 84.7, "beta": 84.65, "gamma": 67.57}, "sites": [["Rb", "1a", 0, 0, 0], ["Rb", "1a", 0.0425, 0.844, 0.4348], ["Rb", "1a", 0.2952, 0.4072, 0.1056], ["Rb", "1a", 0.525, 0.815, 0.7427], ["Rb", "1a", 0.7632, 0.3937, 0.3853], ["Ti", "1a", 0.2196, 0.3602, 0.6549], ["Ti", "1a", 0.5373, 0.9013, 0.2096], ["F", "1a", 0.1414, 0.1523, 0.6018], ["F", "1a", 0.1322, 0.3013, 0.8595], ["F", "1a", 0.2824, 0.4332, 0.4468], ["F", "1a", 0.2738, 0.5751, 0.7254], ["F", "1a", 0.2023, 1.0916, 0.2353], ["F", "1a", 0.5305, 0.1986, 0.6656], ["F", "1a", 0.4114, 0.7155, 0.1343], ["F", "1a", 0.5225, 0.805, 0.4231], ["F", "1a", 0.5581, 0.9965, -0.0047], ["F", "1a", 0.6736, 0.0984, 0.2567], ["F", "1a", 0.9119, 0.539, 0.6251], ["F", "1a", 0.8685, 0.7053, 0.1884]], "relaxed_in": "r²SCAN+U (U = 1.4 eV on Ti)", "starting_structure": "a calculated one from the Alexandria database"}, "ground_state": {"method": "r²SCAN+U", "program": "dft", "energy_above_hull_meV_per_atom": 35, "magnetic_order": "ferromagnetic", "kind_of_order_is_decided_in_this_method": false}, "notes_on_the_results": {"notes": ["Where the asymmetry is near 1, Vzz's sign and axis say little.", "The remaining notes are on the crystal's structure and ground state.", "The crystal's relaxation moved far from the starting structure.", "The magnetic order is undecided, since the lowest states are too close to rank with confidence.", "The electrons with a U may settle in several states, and this is the lowest that a search found in this cell."]}, "run_times": {"this_property": ["r²SCAN+U single point with electric field gradients (19 atoms, 120 k-points, spin-polarised): 1.9 min on 16 vCPUs (Intel Xeon)."]}}